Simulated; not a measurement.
{"formula": "MoCrMn4", "space_group": "F-43m", "property": "magnetic ground state among collinear orders", "method": {"name": "r²SCAN", "program": "dft", "known_error": "On metals of V to Ni other than oxides and halides in our tests, it told rightly whether a magnet has a net moment or is an antiferromagnet in 82 of 96, made strong magnets' net moments 14% too large on average, and gave moments to 13 of 22 that have no magnetic order. Its competing phases and elements may have used any of our builds. Put on one zero, their energies agreed within 0.13 meV per atom in nine of ten, but about one magnetic run in fifty ended in another state."}, "notes": ["The moments are spins alone, and a site's is that within a sphere whose radius is about 0.4 of its atom's shortest bond.", "r²SCAN puts the magnetic metals Cr, Fe and Co too low in energy beside many of their compounds, so one that has been made can seem unstable, most of all where that element is among its competing phases.", "Plain r²SCAN's moments in the antiferromagnetic metals that we tested were about right where the measured ones are large, but 1 to 2 μB too high where those are about 2 μB or less. Plain r²SCAN also gives moments, small or large, to many metals that have no magnetic order."], "caution": "Some of these results are doubtful; see the notes after them.", "values": {"magnetic_order": "antiferromagnetic", "kind_of_order_is_decided_in_this_method": true, "net_moment_μB_per_formula_unit": 0.0, "site_moments_μB": {"Cr": [3.06, -3.06], "Mn": [3.0, -3.0, 2.97, -2.97]}, "list_of_orders": [{"order": "spins opposed in 2/3 of the Mn–Mn pairs at 2.36 Å, none at 2.43 Å, 1/3 of the Cr–Mn pairs at 2.81 Å and 2/3 of the Mn–Mn pairs at 4.15 Å (2.3 μB on Mn)", "energy_meV_per_magnetic_atom": -152}, {"order": "spins opposed in 2/3 of the Mn–Mn pairs at 2.36 Å, 2/3 at 2.43 Å, half of the Cr–Mn pairs at 2.81 Å and 2/3 of the Mn–Mn pairs at 4.15 Å", "energy_meV_per_magnetic_atom": -148}, {"order": "the ground state's order (spins opposed in 2/3 of the Mn–Mn pairs at 2.36 Å, 2/3 at 2.43 Å, half of the Cr–Mn pairs at 2.81 Å and 1/3 of the Mn–Mn pairs at 4.15 Å)", "energy_meV_per_magnetic_atom": -147}, {"order": "Cr opposed to Mn (spins opposed in none of the Mn–Mn pairs at 2.36 Å, none at 2.43 Å, all of the Cr–Mn pairs at 2.81 Å and none of the Mn–Mn pairs at 4.15 Å) (1.8 μB on Mn)", "energy_meV_per_magnetic_atom": -65}, {"order": "parallel spins on Cr and Mn with Mo opposed (1.6 μB on Mn)", "energy_meV_per_magnetic_atom": 0}]}, "structure": {"cell": {"a": 6.916}, "sites": [["Mo", "4a", 0, 0, 0], ["Cr", "4c", 0.25, 0.25, 0.25], ["Mn", "16e", 0.6246, 0.6246, 0.6246]], "relaxed_in": "r²SCAN", "starting_structure": "a calculated one from the Alexandria database"}, "ground_state": {"method": "r²SCAN", "program": "dft", "energy_above_hull_meV_per_atom": 227}, "notes_on_the_results": {"notes": ["By their coarse meshes of k-points, the list's energies can be several meV off.", "Spins are opposed in 2/3 of the Mn–Mn pairs at 2.44 Å and in 2/3 at 2.45 Å.", "This is the lowest state found from 25 collinear starts. The list's distances and energies, per Cr or Mn atom, are from rougher runs with fewer k-points, on one structure close to the final one. With the two compared states relaxed and with the full k-points, this state lies 167 meV per Cr or Mn atom below the state whose large Cr and Mn spins are parallel. The order that is lowest in the list ends 17.1 meV per Cr or Mn atom above this one. The list leaves out further states, from −127 up.", "In its magnetic order, a distortion strains the crystal by up to 1.4% and shifts atoms by up to 0.09 Å, which is averaged out in the structure that is given."]}}